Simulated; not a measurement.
{"formula": "PdPtAuTe4", "space_group": "Imma", "property": "Bader charges", "method": {"name": "r²SCAN+rVV10, with Bader's analysis of the density", "program": "our DFT code", "known_error": "In our tests on over 100 crystals, our DFT code's and VASP's mean charges of an element differed by 0.01 e in the median, and by about 0.3 e at most, in perchlorates, where our DFT code's match a calculation with all the electrons."}, "notes": ["A Bader charge is not an oxidation state: in a salt it's usually smaller, and in an alloy it also counts how the atoms share the space.", "Our own script averages the atoms' charges, and gives any maximum of the density on a bond between two like atoms of a non-metal or metalloid to those atoms.", "Electrons between the atoms, as in an electride, count as an atom's unless the density has a maximum there.", "The values leave out spin–orbit coupling."], "values": {"mean_charges_e": {"Pd": -0.13, "Pt": -0.39, "Au": -0.33, "Te": 0.21}, "mean_basin_volumes_Å3": {"Pd": 18.1, "Pt": 20.9, "Au": 29.6, "Te": 28.7}}, "structure": {"cell": {"a": 7.933, "b": 8.066, "c": 11.467}, "sites": [["Pd", "4c", 0.25, 0.25, 0.25], ["Pt", "4a", 0, 0, 0], ["Au", "4e", 0, 0.25, 0.6312], ["Te", "8h", 0, 0.024, 0.2346], ["Te", "8i", 0.226, 0.25, 0.0132]], "relaxed_in": "r²SCAN+rVV10", "starting_structure": "a calculated one from the Alexandria database"}, "ground_state": {"method": "r²SCAN+rVV10", "program": "our DFT code", "energy_above_hull_meV_per_atom": 67, "magnetic_order": "none"}, "run_times": {"this_property": ["Our DFT code, r²SCAN+rVV10 single point with Bader charges (14 atoms, 288 k-points): 20 s on 16 vCPUs (AMD EPYC)."]}}